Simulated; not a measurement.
{"formula": "LiLa(CO3)2", "space_group": "C2/c", "property": "phonon spectrum", "method": {"name": "harmonic phonons by finite displacements in r²SCAN", "program": "The DFT code for the forces and phonopy 4.13 for the interpolation, with our own scripts for the force constants and sums", "known_error": "In our tests of r²SCAN on insulators without moments, the highest optical frequency at Γ, without any longitudinal shift, was typically 1.3% from the measured one (91 crystals) and the entropy at 298 K 1.2% (62), with nine in ten within about 6 and 4%, but one soft polar mode was 30% too low."}, "notes": ["The force constants are from frozen waves at 6 distinct wavevectors, on a superlattice that is at least 12 Å across.", "The LO–TO splitting is from Born charges and ε∞ found by perturbation theory with r²SCAN.", "The optical frequencies at Γ are without the shift of the longitudinal modes.", "The sums over the modes are given whether or not the crystal survives to each temperature, and leave out anharmonicity and thermal expansion.", "An instability between the calculated wavevectors could be missed, as could a weak one to a uniform strain.", "The Debye temperature is that of a Debye spectrum with the same mean frequency, and can lie far from the usual one, which rests on the sound waves.", "The dispersion's lines are in the reciprocal axes of the conventional cell, and run from Γ up to the wave that doubles the primitive cell. A point with * is interpolated, which is least sure for the lowest branches, and can make a real mode imaginary. At ζ = 0 the longitudinal modes have their shift for that direction.", "Wavevectors q are in the reciprocal axes of the conventional cell.", "The remaining notes are on the crystal's structure and ground state.", "The gap in r²SCAN is typically 20 to 30% too narrow, by our tests."], "values": {"has_imaginary_modes": false, "highest_frequency_cm-1": 1637, "optical_frequencies_at_gamma_cm-1": [105, 117, 118, 130, 138, 139, 146, 159, 167, 175, 176, 190, 194, 194, 198, 207, 211, 212, 223, 231, 231, 239, 247, 253, 262, 303, 351, 394, 406, 435, 436, 574, 578, 680, 683, 686, 693, 728, 730, 734, 737, 844, 847, 852, 860, 1104, 1107, 1109, 1114, 1383, 1407, 1420, 1432, 1475, 1491, 1516, 1517], "highest_longitudinal_frequency_at_gamma_cm-1": 1637, "frequencies_at_zone_boundary_cm-1": {"q = (1, 0, 0)": [66, 80, 84, 101, 105, 113, 132, 148, 151, 153, 166, 167, 170, 174, 193, 197, 204, 207, 214, 214, 230, 230, 234, 256, 259, 269, 275, 280, 309, 325, 406, 419, 434, 461, 574, 581, 678, 687, 691, 691, 724, 725, 728, 737, 843, 846, 855, 862, 1108, 1108, 1109, 1110, 1377, 1404, 1410, 1430, 1475, 1481, 1578, 1593], "q = (1/2, 1/2, 1/2)": [67, 81, 102, 103, 112, 119, 126, 142, 146, 150, 160, 167, 177, 180, 192, 192, 193, 200, 209, 217, 220, 235, 235, 251, 255, 259, 267, 274, 303, 326, 400, 410, 435, 455, 576, 583, 682, 684, 689, 690, 727, 728, 733, 735, 848, 852, 854, 856, 1105, 1106, 1110, 1113, 1385, 1402, 1429, 1448, 1493, 1498, 1515, 1569], "q = (1/2, 1/2, 0)": [67, 75, 76, 84, 105, 117, 140, 145, 149, 159, 164, 169, 169, 184, 186, 197, 199, 200, 213, 216, 221, 222, 242, 249, 252, 257, 268, 268, 319, 321, 407, 410, 440, 443, 580, 581, 683, 683, 688, 690, 724, 726, 736, 739, 844, 845, 857, 858, 1108, 1108, 1109, 1111, 1394, 1406, 1428, 1431, 1490, 1492, 1514, 1613], "q = (0, 0, 1/2)": [83, 83, 87, 87, 122, 122, 126, 126, 143, 143, 167, 167, 176, 176, 193, 193, 198, 198, 220, 220, 234, 234, 238, 238, 251, 251, 266, 266, 308, 308, 403, 403, 440, 440, 591, 591, 683, 683, 691, 691, 725, 725, 736, 736, 850, 850, 855, 855, 1107, 1107, 1109, 1109, 1404, 1404, 1462, 1462, 1483, 1483, 1516, 1516], "q = (1, 0, 1/2)": [85, 85, 94, 94, 112, 112, 142, 142, 154, 154, 167, 167, 172, 172, 187, 187, 200, 200, 224, 224, 234, 234, 237, 237, 254, 254, 269, 269, 311, 311, 424, 424, 439, 439, 576, 576, 683, 683, 687, 687, 727, 727, 733, 733, 850, 850, 856, 856, 1108, 1108, 1110, 1110, 1394, 1394, 1427, 1427, 1498, 1498, 1549, 1549]}, "dispersion_cm-1": {"(ζ, 0, 0)": {"ζ = 0": [0, 0, 0, 105, 117, 118, 130, 138, 139, 154, 167, 167, 175, 176, 194, 194, 197, 202, 207, 211, 222, 223, 231, 231, 239, 247, 262, 290, 303, 351, 406, 435, 435, 436, 578, 592, 680, 683, 686, 693, 728, 730, 734, 737, 844, 847, 852, 860, 1104, 1107, 1109, 1114, 1407, 1420, 1432, 1440, 1475, 1516, 1517, 1575], "ζ = 1/2*": [58, 72, 87, 104, 113, 119, 130, 139, 149, 152, 168, 168, 172, 173, 185, 189, 200, 202, 211, 219, 220, 231, 238, 249, 252, 257, 260, 282, 313, 322, 407, 429, 435, 444, 581, 583, 682, 685, 685, 697, 725, 727, 733, 734, 844, 847, 854, 861, 1107, 1108, 1108, 1114, 1398, 1406, 1421, 1434, 1480, 1483, 1566, 1576], "ζ = 1": [66, 80, 84, 101, 105, 113, 132, 148, 151, 153, 166, 167, 170, 174, 193, 197, 204, 207, 214, 214, 230, 230, 234, 256, 259, 269, 275, 280, 309, 325, 406, 419, 434, 461, 574, 581, 678, 687, 691, 691, 724, 725, 728, 737, 843, 846, 855, 862, 1108, 1108, 1109, 1110, 1377, 1404, 1410, 1430, 1475, 1481, 1578, 1593]}, "(0, ζ, 0)": {"ζ = 0": [0, 0, 0, 105, 117, 118, 138, 138, 139, 146, 159, 170, 175, 176, 190, 194, 197, 200, 211, 211, 217, 223, 231, 239, 247, 253, 262, 291, 303, 352, 394, 406, 435, 472, 574, 578, 680, 683, 686, 693, 728, 730, 734, 739, 844, 847, 854, 860, 1104, 1107, 1109, 1114, 1383, 1420, 1425, 1432, 1475, 1491, 1517, 1637], "ζ = 1/2*": [47, 68, 97, 100, 112, 114, 141, 144, 145, 153, 162, 164, 170, 172, 180, 186, 197, 207, 212, 221, 227, 231, 242, 244, 249, 259, 266, 284, 298, 337, 400, 410, 434, 467, 574, 579, 679, 685, 688, 694, 726, 729, 732, 734, 845, 845, 858, 858, 1103, 1105, 1113, 1114, 1380, 1407, 1418, 1436, 1487, 1502, 1512, 1626], "ζ = 1": [66, 80, 84, 101, 105, 113, 132, 148, 151, 153, 166, 167, 170, 174, 193, 197, 204, 207, 214, 214, 230, 230, 234, 256, 259, 269, 275, 280, 309, 325, 406, 419, 434, 461, 574, 581, 678, 687, 691, 691, 724, 725, 728, 737, 843, 846, 855, 862, 1108, 1108, 1109, 1110, 1377, 1404, 1410, 1430, 1475, 1481, 1578, 1593]}, "(0, 0, ζ)": {"ζ = 0": [0, 0, 0, 105, 117, 118, 130, 138, 139, 148, 167, 175, 176, 189, 194, 194, 197, 207, 209, 211, 212, 223, 231, 239, 239, 247, 262, 277, 303, 351, 398, 406, 435, 436, 578, 600, 680, 685, 686, 693, 728, 730, 734, 737, 847, 851, 852, 860, 1104, 1108, 1109, 1114, 1407, 1420, 1432, 1475, 1482, 1492, 1516, 1517], "ζ = 1/4*": [44, 47, 80, 102, 112, 118, 130, 136, 137, 147, 165, 176, 180, 183, 187, 189, 200, 203, 211, 215, 226, 233, 234, 238, 241, 250, 266, 271, 299, 338, 399, 405, 437, 439, 580, 599, 683, 683, 687, 694, 725, 731, 733, 738, 848, 852, 852, 858, 1105, 1108, 1108, 1113, 1403, 1413, 1444, 1473, 1480, 1496, 1500, 1526], "ζ = 1/2": [83, 83, 87, 87, 122, 122, 126, 126, 143, 143, 167, 167, 176, 176, 193, 193, 198, 198, 220, 220, 234, 234, 238, 238, 251, 251, 266, 266, 308, 308, 403, 403, 440, 440, 591, 591, 683, 683, 691, 691, 725, 725, 736, 736, 850, 850, 855, 855, 1107, 1107, 1109, 1109, 1404, 1404, 1462, 1462, 1483, 1483, 1516, 1516]}}, "density_of_states": {"bin_width_cm-1": 100, "percent_of_modes": [6, 22, 18, 3, 6, 3, 7, 7, 7, 0, 0, 7, 0, 2, 8, 3, 0]}, "mean_frequency_cm-1": 563, "mean_frequency_by_element_cm-1": {"Li": 445, "La": 132, "C": 1012, "O": 504}, "debye_temperature_of_the_mean_frequency_K": 1079, "widest_gap_cm-1": 262, "branch_groups": [{"branches": 30, "range_cm-1": [0, 352], "kinetic_energy_percent": {"O": 69, "La": 20}}, {"branches": 4, "range_cm-1": [394, 472], "kinetic_energy_percent": {"Li": 80, "O": 18}}, {"branches": 2, "range_cm-1": [574, 600], "kinetic_energy_percent": {"Li": 78, "O": 19}}, {"branches": 4, "range_cm-1": [678, 698], "kinetic_energy_percent": {"O": 90}}, {"branches": 4, "range_cm-1": [723, 740], "kinetic_energy_percent": {"O": 88}}, {"branches": 4, "range_cm-1": [843, 862], "kinetic_energy_percent": {"C": 77, "O": 23}}, {"branches": 4, "range_cm-1": [1103, 1115], "kinetic_energy_percent": {"O": 99}}, {"branches": 8, "range_cm-1": [1377, 1637], "kinetic_energy_percent": {"C": 72, "O": 27}}], "zero_point_energy_meV_per_atom": 104.6, "vibrational_free_energy_meV_per_atom": {"50 K": 104, "100 K": 103, "200 K": 95, "298 K": 81, "600 K": 7, "1000 K": -140}, "vibrational_entropy_J_per_K_mol_atoms": {"50 K": 1.1, "100 K": 4.4, "200 K": 11.2, "298 K": 16.8, "600 K": 29.4, "1000 K": 40.6}, "isochoric_heat_capacity_J_per_K_mol_atoms": {"50 K": 2.6, "100 K": 7.3, "200 K": 12.4, "298 K": 15.4, "600 K": 20.5, "1000 K": 23.0}, "isochoric_specific_heat_at_298_K_J_per_g_K": 0.58, "mean_on_site_force_constant_N_per_m": {"Li": 89, "La": 183, "C": 899, "O": 394}, "rms_displacement_along_one_axis_at_298_K_Å": {"Li": 0.112, "La": 0.077, "C": 0.084, "O": 0.106}, "rms_displacement_along_one_axis_at_0_K_Å": {"Li": 0.08, "La": 0.034, "C": 0.052, "O": 0.063}, "rms_displacement_by_axis_at_298_K_Å": {"Li": {"a": 0.121, "b": 0.117, "c": 0.11}, "La": {"a": 0.072, "b": 0.076, "c": 0.084}, "C": {"a": 0.081, "b": 0.088, "c": 0.087}, "O": {"a": 0.107, "b": 0.108, "c": 0.116}}}, "structure": {"cell": {"a": 10.175, "b": 7.874, "c": 6.884, "beta": 124.78}, "sites": [["Li", "4e", 0, 0.2475, 0.25], ["La", "4e", 0, 0.8053, 0.25], ["C", "8f", 0.2321, 0.4425, 0.6273], ["O", "8f", 0.1211, 0.0852, 0.1961], ["O", "8f", 0.1237, 0.3308, 0.5592], ["O", "8f", 0.2029, 0.4147, 0.0211]], "relaxed_in": "r²SCAN", "starting_structure": "a calculated one from the Materials Project"}, "ground_state": {"method": "r²SCAN", "program": "dft", "energy_above_hull_meV_per_atom": 0, "magnetic_order": "none"}, "notes_on_the_results": {"notes": ["The zone's boundary is listed only where a wave doubles the cell. The softest mode there has 53% of its kinetic energy on La and 42% on O, and moves the atoms mostly along c."]}, "run_times": {"this_property": ["r²SCAN single point, 33 runs (20 atoms, 4×4×4 k-mesh): 15 to 25 s each on 4 vCPUs (AMD EPYC), summing to 11 min.", "r²SCAN single point, 106 runs (40 atoms, 32 k-points): 11 to 21 s each on 16 vCPUs (AMD EPYC), summing to 28 min.", "r²SCAN DFPT permittivity and Born charges with their ground state (20 atoms, 48 k-points, further k-points of its own for the field's response): 13 s on 16 vCPUs (AMD EPYC).", "phonopy, phonon spectrum and thermal properties from given force constants (20 atoms): 6 s on 4 vCPUs (AMD EPYC).", "phonopy, phonon density of states from given force constants (20 atoms): 3 s on 4 vCPUs (AMD EPYC).", "phonopy, phonon dispersion from given force constants (20 atoms): 2 s on 4 vCPUs (AMD EPYC).", "Together these used 8.4 vCPU-hours."]}}